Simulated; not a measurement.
{"formula": "Pd12AuSn3", "space_group": "P4/mmm", "property": "orbital make-up of the electronic states", "method": {"name": "r²SCAN, with Löwdin's projections of the states", "program": "our DFT code", "known_error": "In our tests on 61 crystals, our DFT code and VASP agreed within 0.05 eV on a centre and 1 point on a share nine times in ten, but another choice of orbitals often changes a share by 10 to 60% of itself, and typically moves a centre by 0.1 eV, or by 0.3 for an early metal's d and 0.7 for a metal's p."}, "notes": ["Our DFT code projects the states on free atoms' orbitals, made orthogonal by Löwdin's method, and our own script averages over energy, so counts and shares are approximate.", "A shell's centre is the mean energy of the middle 80% of its filled states, over all its element's atoms, and its marks are the means around their 10% and 90% points. Its count includes its share of the bonds, so a formally empty shell has one too.", "Energies are from the Fermi level, and states are counted down to −12 eV, or −17 for Sn 5s and Sn 5p. A shell may have gaps between its marks, so its centre is a mean and needn't be a level. Weight in a distant band can pull a mark far out, and the centre too.", "Densities of states are of both spins, and are converged to about 5%, except beside narrow peaks and in dips. Those at the Fermi level are averaged over about 0.1 eV, so beside a steep edge they take in its tail.", "The rest of the states lies in shells that aren't named, such as most elements' outer s, or in no orbital, as between the atoms. Most metals' empty p shells aren't projected on, so their neighbours' counts and shares take in part of that weight.", "These states are calculated without spin–orbit coupling, which would split Au 5d and Sn 5p."], "structure": {"cell": {"a": 4.004, "c": 15.874}, "sites": [["Pd", "1a", 0, 0, 0], ["Pd", "1b", 0, 0, 0.5], ["Pd", "2g", 0, 0, 0.2503], ["Pd", "4i", 0, 0.5, 0.1254], ["Pd", "4i", 0, 0.5, 0.3741], ["Au", "1c", 0.5, 0.5, 0], ["Sn", "1d", 0.5, 0.5, 0.5], ["Sn", "2h", 0.5, 0.5, 0.2461]], "relaxed_in": "r²SCAN", "starting_structure": "a calculated one from the Alexandria database"}, "values": {"filled_shells": {"Pd 4d": {"electrons_per_atom": 9.4, "centre_eV": -2.59, "lower_mark_eV": -4.6, "upper_mark_eV": -0.8}, "Au 5d": {"electrons_per_atom": 9.7, "centre_eV": -4.06, "lower_mark_eV": -5.3, "upper_mark_eV": -1.4}, "Sn 5s": {"electrons_per_atom": 1.4, "centre_eV": -7.77, "lower_mark_eV": -9.5, "upper_mark_eV": -1.1}, "Sn 5p": {"electrons_per_atom": 2.4, "centre_eV": -4.24, "lower_mark_eV": -5.8, "upper_mark_eV": -1.5}}, "states_at_the_fermi_level_per_eV_per_atom": 0.75, "mean_states_per_eV_per_atom_in_ranges_from_the_fermi_level": {"−1.5 to 0 eV": 1.35, "−0.3 to 0 eV": 0.9, "0 to 0.3 eV": 0.43, "0 to 1.5 eV": 0.32}, "shares_at_the_fermi_level_percent": {"Pd 4d": 71, "Sn 5p": 7, "Au 5d": 4, "Sn 5s": 3, "the rest": 15}, "states_at_the_fermi_level_per_eV_per_atom_of_its_element": {"Pd 4d": 0.71, "Au 5d": 0.42, "Sn 5s": 0.13, "Sn 5p": 0.29}}, "ground_state": {"method": "r²SCAN", "program": "our DFT code", "energy_above_hull_meV_per_atom": 21, "magnetic_order": "none"}, "notes_on_the_results": {"notes": ["Within 1.5 eV of the Fermi level the density of states, per eV and atom and averaged over about 0.1 eV, is highest (2.00) at −1.30 eV. Within 1.5 eV of the Fermi level it is lowest (0.18) at +0.70 eV."]}, "run_times": {"this_property": ["Our DFT code, r²SCAN single point with density of states (16 atoms, 243 k-points, 1,280-point k-mesh for the density of states): 22 s on 16 vCPUs (AMD EPYC)."]}}